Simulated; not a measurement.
{"formula": "NpPd5Al2", "space_group": "I4/mmm", "property": "magnetic ground state among collinear orders", "method": {"name": "r²SCAN", "program": "dft", "known_error": "On compounds of Ce, Yb and the actinides in our tests, it told rightly whether a magnet has a net moment or is an antiferromagnet in 29 of 41, and gave moments to 30 of 43 that have no magnetic order."}, "notes": ["The moments are spins alone, and a site's is that within a sphere whose radius is about 0.4 of its atom's shortest bond.", "The values with spin–orbit coupling rest on a further run, with no atom moved and the spins started along c. All the others leave it out.", "A partly filled 5f shell has several states in r²SCAN, and a calculation can end in one that is up to 0.1 eV per atom above the lowest, with another gap and another ranking of the magnetic orders. In our tests, r²SCAN's volumes for metals with moments on uranium, plutonium or americium ran from 6% too small to 15% too large.", "The moments on neptunium are the spins alone, without the orbital moment, which opposes the spin and is usually as large or larger. The real moments on neptunium, and their order, may be quite different, and in many such metals they vanish.", "The fillings of the 5f orbitals in these states weren't compared, so some of the difference between them may not be a coupling of the spins.", "DFT can miss strong correlation in the 5f bands of neptunium, so the real states at the Fermi level may be quite different.", "r²SCAN can give a metal moments that are too large, or that the real one lacks, and can choose the wrong order."], "caution": "Some of these results are doubtful; see the notes after them.", "structure": {"cell": {"a": 4.151, "c": 14.994}, "sites": [["Np", "2a", 0, 0, 0], ["Pd", "2b", 0, 0, 0.5], ["Pd", "8g", 0, 0.5, 0.1467], ["Al", "4e", 0, 0, 0.2534]], "relaxed_in": "r²SCAN", "starting_structure": "a calculated one from the Materials Project"}, "values": {"magnetic_order": "antiferromagnetic", "kind_of_order_is_decided_in_this_method": true, "net_moment_μB_per_formula_unit": 0.0, "site_moments_μB": {"Np": [3.63, -3.63]}, "with_spin_orbit": {"sizes_of_spin_moments_μB": {"Np": 3.44}}, "without_it_on_the_same_k_points": {"sizes_of_spin_moments_μB": {"Np": 3.63}}, "list_of_orders_from_another_structure_or_filling": [{"order": "the ground state's order (spins opposed in half of the Np–Np pairs at 4.15 Å and half at 8.01 Å)", "energy_meV_per_magnetic_atom": -279}, {"order": "spins opposed in all of the Np–Np pairs at 4.15 Å and half at 8.01 Å", "energy_meV_per_magnetic_atom": -137}, {"order": "parallel spins", "energy_meV_per_magnetic_atom": 0}, {"order": "spins opposed in none of the Np–Np pairs at 4.15 Å and all at 8.01 Å", "energy_meV_per_magnetic_atom": 1.1}]}, "measured": ["Measurements find no magnetic order (quoted by Ribeiro et al., arXiv:0709.3135, 2007)."], "ground_state": {"method": "r²SCAN", "program": "dft", "energy_above_hull_meV_per_atom": 0}, "notes_on_the_results": {"notes": ["By their coarse meshes of k-points, the list's energies can be several meV off.", "The runs in the list of orders had another structure, spin state or filling of the orbitals than the ground state, so their energies don't measure the coupling of its spins.", "Spins are opposed in half of the Np–Np pairs at 4.15 Å and in all at 5.87 Å. The spins form alternating (101) layers, 4.0 Å apart.", "This is the lowest state found from four collinear starts. The list's distances and energies, per Np, are from rougher runs with fewer k-points, on the structure to which parallel spins first relaxed. With the two compared states relaxed and with the full k-points, this state lies 120 meV per Np below parallel spins.", "Parallel spins gain 162 meV per Np by a distortion that changes the crystal's symmetry, to which an opposed order led, and the comparison allows for that. Much of that gain may come from another filling of the f orbitals, and not from the atoms' moves.", "Spin–orbit coupling takes the ground state's density of states at the Fermi level from 0.30 to 0.39 per eV per atom."]}}